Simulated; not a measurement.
{"property": "adsorption energy", "adsorbate": "H2S", "adsorbate_name": "hydrogen sulfide", "adsorbate_formula": "H2S", "surface": "bare Ag(111)", "series": ["Adsorption of the hydrides of Si, P, S and Cl on bare Ag(111), changing the element", "Adsorption of H2S on the close-packed faces of bare metals, changing the metal"], "definition": "The energy of the slab with one adsorbate, less those of the relaxed clean slab and the free adsorbate, so that a negative one means binding. It has no zero-point, thermal or spin–orbit term.", "method": "Plane-wave PAW DFT, with a dipole correction and Gaussian smearing of 0.2 eV, extrapolated to none. r²SCAN+rVV10 relaxed the slabs at a cutoff of 570 eV with a shifted 2×2 mesh, and their energies are single points with a shifted 4×4 mesh. rev-vdW-DF2, vdW-DF2 and RPBE each relaxed the lowest structure and its references again, with no search of its own (so a looser form may be lower in it) and with the slab scaled to its own lattice, at 510 eV (570 for vdW-DF2). The free adsorbate is in a box, at Γ with 0.01 eV of smearing. The DFT code's cutoffs are the middle of a smooth edge, and its single points have its search for lower electronic states. The slab's runs have no spin.", "slab": "The slab was cut from the bulk crystal, with 4 atomic layers. The lowest 2 are held at the bulk's places. Its cell has 64 Ag, and one adsorbate on one side, which is 0.87 per nm².", "search": "The learned potential PET-MAD with D3 and another learned potential proposed poses from 208 starts and 24 further moves. DFT took a few steps in 10 trials, and went on to relax 4. The search was for the whole molecule, and didn't look for its reactions, whose products may lie much lower. Starts were put in contact, so a barrier may lie between the gas and a structure here.", "known_errors": "Against 16 measured energies of NH₃ and small organic molecules on Cu, Ag, Au and Pt, r²SCAN+rVV10 failed our check. It missed them by 0.22 eV on average (31% of their mean), always binding too strongly, and changes between like cases by 0.22 eV (42%). The other methods' errors in the energies were 11% in rev-vdW-DF2, 34% in vdW-DF2 and 55% in RPBE (4 cases). Against the RPA on its own structures, on Cu, Ru, Mo and TiN, r²SCAN+rVV10 bound molecules more strongly by 0.42 eV on average (44%, in 38 cases), and atoms and radicals by 0.45 eV (12%, in 17). rev-vdW-DF2 did so by 21% and 13%. In 70 random cases, two searches that were at least as thorough as this one differed by over 0.05 eV in five (by up to 1.2 eV, or about 50%), and in a sixth only one of them found a minimum with the molecule whole. So a lower structure is missed in a few per cent or more. In 25 cases, 1.3 to 2 times the area moved the energy by 0.02 eV on average (1%), and 0.19 at most. On ten metallic faces two more held layers moved CO's and O's energies by 0.06 eV on average (2%), and by 0.13 at most.", "adsorption_energy_eV": {"r²SCAN+rVV10": -0.42, "rev-vdW-DF2": -0.34, "vdW-DF2": -0.24, "RPBE": -0.01}, "agreement": "The 4 functionals agree on the sign. They span 0.41 eV, or 98% of r²SCAN+rVV10's value.", "in_r²SCAN+rVV10": {"geometry": {"about": "A bond here is a distance within 0.4 Å of the sum of two covalent radii, or 0.3 Å with H.", "binding": "Its S is bonded to 1 Ag of the surface.", "bonds_to_the_surface": {"adsorbate S (which had bonds to 2 H) to surface Ag": {"ang": [2.75], "bond_index_ICOBI": [0.13]}}, "height_of_its_lowest_S_over_the_outermost_Ag_ang": 2.8, "its_most_changed_bonds_free_and_adsorbed_ang": {"S–H": [[1.341, 1.346], [1.341, 1.346]]}, "angles_free_and_adsorbed_deg": {"at its bonded S": [[91.9], [92.3]]}, "largest_move_in_the_slab_but_for_H_ang": {"Ag": 0.05}, "shortest_distance_to_its_periodic_images_ang": 9.61}, "parts_of_the_energy_eV": {"straining_the_slab": 0.01, "straining_the_adsorbate": 0.0, "joining_the_two_in_those_shapes": -0.43}, "rVV10's_term_within_the_whole_eV": -0.19, "bader_charges_e": {"net_on_the_adsorbate's_atoms": 0.09, "at_its_closest_bonds_before_and_after": {"adsorbate S (which had bonds to 2 H)": [0.06, 0.06], "surface Ag": [-0.02, 0.06]}}, "dipole_of_the_free_adsorbate_debye": 1.01, "work_function_clean_and_covered_eV": [4.51, 4.11], "d_band_centre_of_the_clean_site_from_the_fermi_level_eV": {"Ag": -4.39}, "vibrations": {"about": "Harmonic and unscaled. The slab is fixed but for atoms bonded to the adsorbate (unless 6.5 or more times as heavy as their partner), so some modes are partly the slab's. The zero-point change is with all of it fixed. The adsorbed list has only modes with over 12% of their kinetic energy on the adsorbate. Modes against the surface are rough, and those under 100 cm⁻¹ aren't listed.", "free_per_cm": [2717, 2702, 1202], "adsorbed_per_cm": [2666, 2654, 1181, 307, 297, 124], "change_of_zero_point_energy_on_adsorption_eV": 0.04}, "structure": {"about": "In Å, from the slab's nearest atom, with z along the outward normal.", "cell_ang": [[11.53, 0.0, 0.0], [-5.765, 9.985, 0.0], [0.0, 0.0, 24.0]], "adsorbate": ["S -0.08 0.06 2.74", "H -0.20 1.40 2.85", "H -1.41 -0.12 2.85"], "nearest_atoms_of_the_slab": ["Ag 0.00 0.00 0.00", "Ag -2.90 0.00 -0.08", "Ag -1.45 2.52 -0.07", "Ag 1.45 2.51 -0.07", "Ag -1.45 -2.51 -0.07", "Ag 2.90 0.00 -0.07", "Ag 1.45 -2.51 -0.07", "Ag 0.00 5.00 -0.05", "Ag -4.33 -2.50 -0.05", "Ag -4.33 2.50 -0.05"]}}, "as_the_other_functionals_relaxed_it": {"rev-vdW-DF2": {"lattice_longer_by_percent": 0.8, "bond_from_its_S_to_Ag_ang": 2.77}, "vdW-DF2": {"lattice_longer_by_percent": 6.2, "binding": "Its S is near enough to the surface's Ag for a long or partial bond.", "distance_from_its_S_to_Ag_ang": 3.1}, "RPBE": {"lattice_longer_by_percent": 3.3, "binding": "No atom of it is within bonding distance of the surface, and it has no ordinary hydrogen bond.", "distance_from_its_H_to_Ag_ang": 4.19}}, "orbital_levels_from_the_vacuum_eV": {"about": "An empty level within 1.2 eV of the vacuum is left out.", "r²SCAN+rVV10": {"free_adsorbate": {"highest_filled": -6.54}}}, "runs_below": "They are those on the slab with its adsorbate, and any that ran out of memory. The references' had like inputs, and are left out with their warnings. The first steps were stopped after six on purpose, which the DFT code can call a failure.", "run_times": ["relaxations with a learned potential, and not DFT (67 atoms): 12 s on one shared H100.", "search for poses with the learned potential PET-MAD-S 1.6.0 and D3 (67 atoms): 378 s on 16 vCPUs (AMD EPYC).", "r²SCAN+rVV10 first steps from several poses in the DFT code, 3 runs (67 atoms): 543 to 1,075 s each on 8 vCPUs (AMD EPYC).", "r²SCAN+rVV10 relaxation, 3 runs (67 atoms): 148 to 331 s each on 8 vCPUs (AMD EPYC).", "r²SCAN+rVV10 forces at displaced structures, for vibrations, in the DFT code (67 atoms): 2,209 s on 8 vCPUs (AMD EPYC).", "r²SCAN+rVV10 single point (67 atoms): 572 s on 16 vCPUs (AMD EPYC).", "rev-vdW-DF2 relaxation (67 atoms): 178 s on 8 vCPUs (AMD EPYC).", "rev-vdW-DF2 single point (67 atoms): 84 s on 16 vCPUs (AMD EPYC).", "vdW-DF2 relaxation (67 atoms): 232 s on 8 vCPUs (AMD EPYC).", "vdW-DF2 single point (67 atoms): 110 s on 16 vCPUs (AMD EPYC).", "RPBE relaxation (67 atoms): 489 s on 8 vCPUs (AMD EPYC).", "RPBE single point (67 atoms): 98 s on 16 vCPUs (AMD EPYC)."]}